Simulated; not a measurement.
{"formula": "RbYHgTe3", "space_group": "Cmcm", "property": "effective masses", "method": {"name": "r²SCAN+rVV10 without spin–orbit coupling or phonons, as the bare bands' conductivity masses, averaged over each edge's carriers at 300 K", "program": "The DFT code and BoltzTraP2 26.3.1", "known_error": "In our tests against HSE06 with spin–orbit coupling, r²SCAN's mean masses were 8% off for the electrons of 12 semiconductors and 13% off for the holes of nine, which were mostly too light."}, "notes": ["A carrier's mass is the harmonic mean over directions.", "The distance to the next band is the least at one k-point, among the states within 0.1 eV of the edge.", "Spin–orbit coupling on its heavy atoms can change the masses markedly.", "The remaining notes are on the crystal's structure and ground state.", "The gap in r²SCAN+rVV10 is typically 20 to 30% too narrow, by our tests.", "With spin–orbit coupling a gap in r²SCAN+rVV10 is usually too narrow, so it needn't be nearer the real one than the gap without."], "values": {"electron_mass_mₑ": 0.3, "electron_masses_by_direction_mₑ": {"along a": 0.2, "along c": 0.36, "along b": 0.51}, "electron_density_of_states_mass_mₑ": 0.3, "effective_density_of_conduction_states_at_300_K_per_cm3": 4.1e+18, "conduction_bottom_at": "Γ", "distance_to_the_next_conduction_band_eV": 0.55, "hole_mass_mₑ": 0.42, "hole_masses_by_direction_mₑ": {"along a": 0.18, "along c": 1.0, "along b": 2.0}, "hole_density_of_states_mass_mₑ": 0.65, "effective_density_of_valence_states_at_300_K_per_cm3": 1.3e+19, "valence_top_at": "Γ", "distance_to_the_next_valence_band_eV": 0.1}, "structure": {"cell": {"a": 4.467, "b": 15.969, "c": 11.723}, "sites": [["Rb", "4c", 0, 0.2461, 0.25], ["Y", "4a", 0, 0, 0], ["Hg", "4c", 0, 0.5431, 0.25], ["Te", "4c", 0, 0.9286, 0.25], ["Te", "8f", 0, 0.3685, 0.5452]], "relaxed_in": "r²SCAN+rVV10", "starting_structure": "a calculated one from the Alexandria database"}, "ground_state": {"method": "r²SCAN+rVV10", "program": "dft", "energy_above_hull_meV_per_atom": 0, "magnetic_order": "none"}, "run_times": {"this_property": ["r²SCAN+rVV10 single point with band energies, 6 runs (12 atoms, 24 k-points): from 11 s (bands at 34 k-points) to 49 s (bands at 252 k-points) on 16 vCPUs (Intel Xeon), summing to 3.4 min.", "BoltzTraP2, band interpolation and Boltzmann transport (12 atoms, 6 bands, 610 irreducible k-points): 12 s on 4 vCPUs (AMD EPYC).", "Together these used 55 vCPU-minutes."]}}